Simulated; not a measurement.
{"formula": "ZrF4", "space_group": "Ccce", "property": "refractive index and optical absorption", "method": {"name": "r²SCAN+rVV10 by independent particles, moved to HSE06's gap, without excitons, local fields, phonons or spin–orbit coupling", "program": "dft", "known_error": "In our tests on 54 crystals with direct gaps over 1.2 eV, it missed the refractive index measured below the gap by 3% on average, while Abbe numbers were about a quarter too high, and absorption near the edge was often only half the measured."}, "notes": ["Local fields would lower the index and the absorption most for light polarised perpendicular to its layers. In our tests on four layered semiconductors, that index less the one within the layers was 0.2 to 0.6 too high, so a large birefringence may be half the real one, and a small one many times too small or of the wrong sign.", "The onsets rest on HSE06's gap, which is too narrow in such halides, and leave out excitons, which lower a real edge and so take back part of that error. In our tests on five, that gap lay from 1.5 eV under the measured edge of absorption to 0.3 above it.", "Coordinates of k are in the reciprocal axes of the conventional cell.", "The remaining notes are on the crystal's structure and ground state.", "The gap of a halide in r²SCAN+rVV10 is typically 25 to 35% too narrow, by our tests."], "caution": "The crystal's structure or ground state is in some doubt; see the notes after the results.", "values": {"refractive_index_at_long_wavelengths": 1.61, "electronic_permittivity": 2.59, "refractive_index_at_589_nm": 1.62, "refractive_index_at_589_nm_by_polarisation": {"along a": 1.65, "along b": 1.56, "along c": 1.65}, "birefringence_at_long_wavelengths": 0.091, "birefringence_at_589_nm": 0.094, "abbe_number": 76, "onset_of_direct_absorption_at_1_per_μm_eV": 7.95, "onset_above_band_gap_eV": 0.08, "onset_of_direct_absorption_at_10_per_μm_eV": 8.42, "direct_absorption_at_589_nm_per_μm": 0, "efficiency_of_an_ideal_solar_cell_0.5_μm_thick_by_direct_absorption_percent": 0.0}, "measured": ["Measured on ZrF4 (monoclinic, C2/c): refractive index 1.59 (at 589 nm, single value).", "Measured on ZrF4 (monoclinic, C2/c): refractive index 1.59 (at 589 nm).", "Measured on ZrF4 (phase not stated): refractive index 1.59 (monoclinic)."], "structure": {"origin_choice": 2, "cell": {"a": 4.972, "b": 9.733, "c": 4.953}, "sites": [["Zr", "4a", 0, 0.25, 0.25], ["F", "16i", 0.1815, 0.1382, 0.5659]], "relaxed_in": "r²SCAN+rVV10", "starting_structure": "a calculated one from the Open Quantum Materials Database"}, "ground_state": {"method": "r²SCAN+rVV10", "program": "dft", "energy_above_hull_meV_per_atom": 78, "magnetic_order": "none"}, "notes_on_the_results": {"notes": ["Every transition is moved up by 1.62 eV, which makes the least direct gap 7.88 eV, as in HSE06. That is also its band gap, to within 0.02 eV.", "The transition across r²SCAN+rVV10's least direct gap, at a point near k = (0, 0.55, 0), is forbidden or nearly so: its Kane energy 2|p|²/m is under 0.01 eV. The first transition at that point whose mean Kane energy is 1 eV or more lies 1.84 eV higher.", "Some polarisation reaches 1 per μm at 7.94 eV, and at 8.25 eV all of them do, a spread of 0.31 eV. By axis, it is first reached at 7.94 eV along a, 8.25 eV along b and 7.95 eV along c.", "Up to 15 eV, the mean ε₂, smoothed by 0.1 eV, has 5 peaks, of which the lowest in energy and the most prominent are 0.66 at 8.6 eV, 4.3 at 10.8 eV, 5.0 at 12.2 eV and 4.0 at 13.3 eV.", "The remaining notes are on the crystal's structure and ground state.", "The crystal's relaxation moved far from the starting structure.", "The crystal's relaxation began in space group P2/c with 10 atoms in the primitive cell, and ended within 0.03 Å of the higher symmetry of space group Ccce.", "The crystal lies 78 meV per atom above another structure of this formula, a measured one (COD 2019609) in space group P2_1/c."]}, "run_times": {"this_property": ["HSE06 single point with band energies (10 atoms, 48 k-points, bands at 6 k-points): 8 s on 16 vCPUs (Intel Xeon).", "r²SCAN+rVV10 single point with independent-particle optics (10 atoms, 150 k-points, 75-point k-mesh for the optics, 80 bands, k·p interpolation between the k-points): 63 s on 4 vCPUs (Intel Xeon).", "r²SCAN+rVV10 single point with independent-particle optics (10 atoms, 150 k-points, 1 k-point for the optics, 30 empty bands): 30 s on 4 vCPUs (Intel Xeon).", "Together these used 8.3 vCPU-minutes."]}}